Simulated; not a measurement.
{"material": "amorphous SiO₂/largely crystalline HfO₂ with an oxide layer of 75% Dy and 25% Rb", "family": "dipole layers between amorphous silica and largely crystalline hafnia", "design": {"dopant": "Rb", "codopant": "Dy", "share": 75}, "added_cations_1e14_per_cm2": {"Dy": 5.44, "Rb": 1.81}, "method": "Learned potentials made this structure. NEP89 quenched the two films, and PET-MAD relaxed them, and then, with every mass set to 25 u, melted the middle of the stack at 5000 K, held it at 3200 K for 4.5 ps, cooled it to 1400 K in 9 ps and then to 100 K, and relaxed it. r²SCAN in our DFT code at 500 eV (PAW, Γ point, dipole correction) then relaxed it for up to 12 steps, towards 0.12 eV/Å. Atoms tagged 0 stayed where the potentials put them, and those tagged 2 moved as one body. The undoped stacks' and crystalline oxides' values were calculated beforehand in our DFT code, with the same PAW files. A threshold shift is the vacuum step of a blank, which is the same stack with a layer of HfO₂, less this stack's. The learned potential is poor for open 4f shells, so it melted Y in place of Dy, and only the DFT relaxation tells the two apart. There Dy is trivalent, with its 4f electrons held in the core, so their levels are left out of the gap.", "check_against_measurements": "This method missed its check: for six elements, differences between mean shifts were 0.32 V off, where 0.25 was allowed and predicting no change gives 0.44. That supports a large change's direction, and not its size. The other quantities are unchecked. Measured with Dy alone, in other stacks: about −0.25 V from a 1 nm cap, of which an unknown share reached the interface (Van Elshocht et al., Journal of Vacuum Science and Technology B 27, 209, 2009). No measured shift was compared for Rb.", "limits": "There is no silicon channel, gate metal or fixed charge, and the layer was put at the interface by hand. The potentials have no explicit long-range electrostatics. PET-MAD's energies favour large dipoles more than r²SCAN's do, so it probably exaggerates differences between layers. The slab's free faces can set its gap. The melt's height is fixed by an assumed volume for each oxide, which the added thickness mostly repeats.", "note": "This is one small glass. Its step scatters from glass to glass by 0.6 to 1.2 V, depending on the layer, so only the mean of many is a prediction. A state's shares are as our DFT code divides it among the atoms, and another division would give other shares.", "caution": "Some of these results are doubtful; see the notes after them.", "zero_of_the_shifts": "The blank only adds HfO₂ to HfO₂, which should shift nothing, yet its vacuum step lies 0.26 ± 0.05 V from that of the stack with no layer, for an unknown cause. So the zero of these shifts is unsure by about that much, and those from the blank were mostly more negative than the measured ones.", "threshold_shift_of_all_cells_V": {"mean": -0.789, "standard_error": 0.092, "cells": 127, "mean_from_the_stack_with_no_layer": -0.521}, "r2SCAN": {"vacuum_step_hafnia_less_silica_eV": -1.127, "slab_gap_eV": 3.831, "highest_filled_state_shares": {"O": 0.91, "Si": 0.01, "Hf": 0.01, "Rb": 0.02, "Dy": 0.06}, "lowest_empty_state_shares": {"O": 0.39, "Si": 0.0, "Hf": 0.61, "Rb": 0.0, "Dy": 0.0}, "threshold_shift_V": -0.553, "largest_force_left_eV_per_angstrom": 0.111, "dopants": {"Dy": {"effective_coordination_number": 4.75, "oxygen_bond_angstrom": 2.23, "share_of_its_oxygens_on_Si": 0.48, "share_of_its_oxygens_on_Hf": 0.43}, "Rb": {"effective_coordination_number": 5.78, "oxygen_bond_angstrom": 2.97, "share_of_its_oxygens_on_Si": 0.92, "share_of_its_oxygens_on_Hf": 0.0}}, "Si_O_Si_bridges": 42, "oxygens_on_one_Si": 11, "O_O_bonds": 0}, "structure_from_the_learned_potentials": {"cell_angstrom": [10.5, 10.5, 30.0], "elements": "O O Si O O Si O Si Si O O O Si O O O O O O O O O O Si O O O O O Si Si O Si Si O O O O Si O O O O Si Si O Si Si Si O O Si Si O Si O O O Si O O O Si O Si O O Si O O O Si O O Hf O O O Hf O Hf O O O O O O Hf O O Hf O O O O O Hf O Hf O Hf O Hf O Hf Hf O Hf Hf Hf O Hf O O Hf O O Hf O Hf O Hf O O O O O O O O Hf Hf O Hf O O O O Hf O Hf O O O Rb Dy O O O Dy O O O O Dy Dy O Dy O Rb Dy O", "tags": "101110010000011110111100011001100101111000100010100000101101001000011010121221211211122112111121122211222212222121212122112212211112111222211212111111111111111111", "positions_angstrom": [[2.651, 2.776, 12.504], [4.267, 9.809, 9.101], [2.95, 1.244, 12.095], [4.242, 8.241, 12.884], [0.358, 9.831, 14.765], [1.011, 0.326, 7.054], [6.202, 9.382, 7.18], [8.3, 3.826, 15.871], [4.406, 6.244, 7.522], [1.91, 1.123, 5.952], [3.037, 5.492, 7.913], [6.726, 3.792, 5.493], [10.164, 8.204, 6.941], [1.137, 6.594, 10.197], [8.572, 4.135, 14.28], [4.515, 0.98, 12.228], [8.757, 3.501, 11.711], [7.624, 4.59, 7.911], [2.582, 8.813, 10.672], [9.576, 4.308, 16.779], [2.064, 0.268, 13.023], [2.568, 0.937, 10.53], [8.337, 10.475, 8.171], [10.288, 6.881, 9.482], [7.386, 8.302, 9.219], [8.82, 1.517, 13.536], [6.878, 4.526, 16.243], [5.408, 3.419, 7.774], [9.9, 5.67, 8.476], [2.974, 7.889, 11.994], [5.905, 1.363, 13.005], [10.489, 1.35, 7.759], [3.357, 1.663, 6.479], [9.155, 3.034, 13.216], [8.288, 2.269, 6.839], [0.264, 3.023, 13.649], [2.1, 4.177, 9.727], [1.15, 4.808, 12.086], [7.581, 7.404, 10.501], [9.252, 4.658, 5.989], [2.946, 2.609, 7.76], [0.332, 9.541, 6.328], [3.185, 6.3, 11.462], [2.288, 4.052, 8.088], [7.985, 3.82, 6.521], [8.599, 2.178, 9.475], [7.707, 2.696, 10.766], [4.647, 9.438, 7.56], [2.771, 10.078, 9.68], [0.233, 6.815, 6.306], [1.908, 10.267, 8.278], [6.268, 4.406, 8.764], [8.918, 1.454, 8.077], [4.84, 5.424, 6.156], [1.652, 3.809, 13.264], [10.433, 8.205, 8.555], [1.66, 8.153, 12.994], [6.604, 3.812, 10.209], [7.622, 9.087, 7.834], [9.128, 7.023, 10.613], [4.16, 0.255, 6.707], [5.475, 5.844, 8.731], [1.716, 9.477, 13.967], [4.175, 7.852, 7.313], [10.364, 5.351, 6.944], [8.543, 8.26, 6.781], [1.026, 4.237, 7.087], [1.97, 5.384, 10.84], [5.713, 2.664, 13.944], [4.233, 2.712, 5.563], [6.89, 1.618, 11.641], [5.255, 3.833, 6.178], [8.203, 4.328, 20.362], [6.752, 0.722, 24.447], [7.24, 2.465, 20.356], [6.755, 4.221, 24.457], [1.501, 0.72, 24.448], [8.422, 9.334, 18.792], [2.797, 9.462, 24.078], [4.741, 7.716, 17.01], [7.01, 5.964, 20.387], [9.522, 2.469, 22.688], [5.638, 0.696, 20.831], [8.285, 6.242, 18.558], [3.389, 2.176, 19.437], [9.194, 7.721, 24.5], [6.8, 5.968, 22.495], [4.378, 4.134, 19.146], [5.705, 4.184, 20.817], [6.797, 9.471, 22.49], [1.792, 5.948, 20.318], [0.666, 0.772, 20.587], [2.909, 7.714, 20.403], [5.632, 7.649, 20.808], [6.801, 2.478, 22.493], [0.362, 6.081, 18.862], [9.676, 4.328, 18.842], [1.549, 5.966, 22.495], [2.799, 2.465, 24.081], [6.753, 7.722, 24.449], [7.01, 9.416, 20.405], [8.165, 0.623, 20.614], [8.049, 9.468, 24.074], [4.269, 9.464, 22.688], [0.135, 0.719, 22.974], [8.05, 2.467, 24.078], [5.666, 9.366, 18.921], [8.049, 5.968, 24.08], [2.798, 5.963, 24.083], [0.134, 7.718, 22.974], [3.942, 7.715, 24.505], [4.719, 0.704, 18.915], [3.947, 4.214, 24.507], [5.989, 2.428, 18.753], [5.383, 7.716, 22.978], [0.404, 7.684, 20.902], [4.272, 5.966, 22.695], [9.652, 0.475, 19.051], [1.501, 7.715, 24.45], [0.138, 4.219, 22.978], [2.939, 4.284, 20.683], [1.726, 9.329, 20.373], [9.194, 0.716, 24.499], [9.52, 9.47, 22.682], [4.137, 3.74, 17.168], [3.942, 0.71, 24.501], [1.552, 2.475, 22.494], [8.92, 2.393, 19.031], [0.347, 4.274, 20.836], [1.002, 3.354, 18.565], [4.426, 7.576, 18.944], [5.388, 4.218, 22.982], [3.15, 5.83, 18.743], [1.677, 2.712, 20.343], [4.491, 0.723, 16.921], [4.274, 2.468, 22.694], [1.547, 9.466, 22.491], [9.197, 4.216, 24.501], [5.383, 0.716, 22.975], [8.19, 7.667, 20.748], [9.579, 7.672, 19.292], [1.504, 4.218, 24.456], [0.469, 9.164, 18.865], [9.522, 5.968, 22.691], [8.492, 9.063, 13.38], [5.729, 2.446, 16.119], [5.67, 5.903, 18.85], [6.215, 0.108, 13.979], [6.756, 7.679, 15.063], [2.19, 0.087, 16.849], [10.473, 0.653, 17.328], [1.749, 1.943, 15.895], [6.616, 7.136, 11.628], [2.834, 9.364, 15.157], [2.056, 3.902, 16.562], [5.052, 8.941, 14.785], [3.032, 9.993, 18.989], [10.136, 1.322, 15.294], [8.051, 2.241, 16.11], [5.367, 5.359, 13.225], [6.682, 6.614, 16.81], [2.285, 4.543, 14.519]]}, "structure_after_r2SCAN": {"cell_angstrom": [10.5, 10.5, 30.0], "elements": "O O Si O O Si O Si Si O O O Si O O O O O O O O O O Si O O O O O Si Si O Si Si O O O O Si O O O O Si Si O Si Si Si O O Si Si O Si O O O Si O O O Si O Si O O Si O O O Si O O Hf O O O Hf O Hf O O O O O O Hf O O Hf O O O O O Hf O Hf O Hf O Hf O Hf Hf O Hf Hf Hf O Hf O O Hf O O Hf O Hf O Hf O O O O O O O O Hf Hf O Hf O O O O Hf O Hf O O O Rb Dy O O O Dy O O O O Dy Dy O Dy O Rb Dy O", "tags": "101110010000011110111100011001100101111000100010100000101101001000011010121221211211122112111121122211222212222121212122112212211112111222211212111111111111111111", "positions_angstrom": [[2.739, 2.671, 12.485], [4.267, 9.809, 9.101], [2.985, 1.124, 12.099], [4.311, 8.154, 12.78], [0.479, 9.599, 14.764], [1.011, 0.326, 7.054], [6.202, 9.382, 7.18], [8.432, 3.54, 15.822], [4.406, 6.244, 7.522], [1.91, 1.123, 5.952], [3.037, 5.492, 7.913], [6.726, 3.792, 5.493], [10.164, 8.204, 6.941], [1.112, 6.545, 10.223], [8.649, 3.906, 14.242], [4.541, 0.798, 12.195], [8.766, 3.415, 11.705], [7.624, 4.59, 7.911], [2.598, 8.725, 10.606], [9.75, 3.974, 16.683], [2.091, 0.15, 13.028], [2.546, 0.86, 10.548], [8.337, 10.475, 8.171], [10.288, 6.881, 9.482], [7.386, 8.302, 9.219], [8.974, 1.307, 13.4], [7.028, 4.239, 16.234], [5.408, 3.419, 7.774], [9.9, 5.67, 8.476], [3.043, 7.793, 11.905], [5.963, 1.162, 12.92], [10.489, 1.35, 7.759], [3.357, 1.663, 6.479], [9.242, 2.847, 13.149], [8.288, 2.269, 6.839], [0.354, 2.878, 13.57], [2.084, 4.136, 9.712], [1.209, 4.735, 12.087], [7.575, 7.386, 10.484], [9.252, 4.658, 5.989], [2.946, 2.609, 7.76], [0.332, 9.541, 6.328], [3.239, 6.215, 11.364], [2.288, 4.052, 8.088], [7.985, 3.82, 6.521], [8.599, 2.178, 9.475], [7.7, 2.654, 10.751], [4.647, 9.438, 7.56], [2.765, 10.03, 9.667], [0.233, 6.815, 6.306], [1.908, 10.267, 8.278], [6.268, 4.406, 8.764], [8.918, 1.454, 8.077], [4.84, 5.424, 6.156], [1.724, 3.701, 13.227], [10.433, 8.205, 8.555], [1.734, 8.011, 12.916], [6.605, 3.789, 10.206], [7.622, 9.087, 7.834], [9.126, 7.04, 10.608], [4.16, 0.255, 6.707], [5.475, 5.844, 8.731], [1.822, 9.3, 13.922], [4.175, 7.852, 7.313], [10.364, 5.351, 6.944], [8.543, 8.26, 6.781], [1.026, 4.237, 7.087], [1.975, 5.333, 10.823], [5.794, 2.44, 13.888], [4.233, 2.712, 5.563], [6.891, 1.526, 11.557], [5.255, 3.833, 6.178], [8.414, 4.011, 20.238], [6.982, 0.392, 24.295], [7.437, 2.139, 20.21], [6.985, 3.891, 24.305], [1.731, 0.39, 24.296], [8.628, 9.019, 18.638], [3.026, 9.132, 23.926], [4.9, 7.407, 16.878], [7.222, 5.648, 20.231], [9.752, 2.139, 22.536], [5.857, 0.373, 20.672], [8.472, 5.926, 18.417], [3.593, 1.836, 19.289], [9.423, 7.391, 24.348], [7.03, 5.638, 22.343], [4.589, 3.808, 19.019], [5.927, 3.849, 20.662], [7.027, 9.141, 22.338], [1.993, 5.62, 20.169], [0.875, 0.443, 20.447], [3.104, 7.388, 20.248], [5.844, 7.326, 20.657], [7.031, 2.148, 22.341], [0.562, 5.748, 18.717], [9.872, 3.996, 18.741], [1.779, 5.636, 22.343], [3.029, 2.135, 23.929], [6.983, 7.393, 24.296], [7.229, 9.092, 20.253], [8.379, 0.294, 20.483], [8.278, 9.138, 23.922], [4.499, 9.134, 22.536], [0.365, 0.389, 22.822], [8.279, 2.137, 23.926], [5.883, 9.031, 18.767], [8.279, 5.638, 23.928], [3.027, 5.633, 23.931], [0.364, 7.388, 22.822], [4.172, 7.385, 24.353], [4.93, 0.366, 18.762], [4.177, 3.884, 24.355], [6.187, 2.1, 18.598], [5.613, 7.386, 22.825], [0.609, 7.362, 20.739], [4.501, 5.636, 22.542], [9.852, 0.156, 18.927], [1.73, 7.385, 24.298], [0.368, 3.889, 22.826], [3.153, 3.954, 20.534], [1.921, 9.003, 20.218], [9.423, 0.386, 24.347], [9.75, 9.14, 22.53], [4.319, 3.42, 17.047], [4.171, 0.38, 24.349], [1.781, 2.145, 22.342], [9.099, 2.07, 18.907], [0.564, 3.944, 20.69], [1.197, 3.016, 18.443], [4.613, 7.254, 18.817], [5.618, 3.888, 22.83], [3.336, 5.492, 18.594], [1.9, 2.376, 20.204], [4.678, 0.4, 16.776], [4.503, 2.138, 22.542], [1.777, 9.136, 22.339], [9.426, 3.887, 24.349], [5.612, 0.386, 22.823], [8.41, 7.347, 20.599], [9.783, 7.352, 19.13], [1.734, 3.888, 24.304], [0.68, 8.85, 18.696], [9.751, 5.638, 22.539], [8.676, 8.784, 13.34], [5.885, 2.15, 16.033], [5.857, 5.588, 18.71], [6.342, -0.122, 13.821], [6.858, 7.389, 14.896], [2.345, -0.14, 16.76], [10.671, 0.434, 17.224], [1.93, 1.726, 15.772], [6.618, 7.047, 11.597], [2.971, 9.15, 15.068], [2.251, 3.676, 16.503], [5.195, 8.727, 14.688], [3.239, 9.678, 18.861], [10.316, 1.125, 15.192], [8.197, 1.948, 16.004], [5.459, 5.142, 13.122], [6.855, 6.36, 16.68], [2.351, 4.417, 14.49]]}, "notes_on_the_results": {"known_limit": "Where our DFT code holds a lanthanide's 4f shell in the core, it uses pslibrary's PAW files with an added f projector. That projector was set by agreement with VASP, so a repeat in VASP isn't wholly independent. "}, "run_times": ["melt and quench of 2 cells with the learned potential PET-MAD, 64 runs (162 atoms): 2,013 to 7,165 s each on 4 vCPUs (AMD EPYC, Intel Xeon).", "r²SCAN relaxation in our DFT code, 127 runs (162 atoms): 134 to 1,082 s each on 16 vCPUs (AMD EPYC, Intel Xeon).", "HSE06 single point in our DFT code, 4 runs (162 atoms): 441 to 840 s each on 16 vCPUs (AMD EPYC, Intel Xeon)."]}